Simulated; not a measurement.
{"formula": "LiBr", "space_group": "Fm-3m", "property": "an insulator's onset of absorption, refractive index and limiting solar efficiency", "method": {"name": "an absorption spectrum, starting from the crystal as relaxed in r²SCAN", "program": "dft", "settings": {"gap": "own", "wavelength": 589, "thickness": 500}, "run_in": "r²SCAN", "by_quantity": ["optical gap: r²SCAN with independent particles and r²SCAN's gap, where absorption reaches 1 per μm", "birefringence: r²SCAN with independent particles and r²SCAN's gap, at 589 nm; in size", "birefringence: r²SCAN with independent particles and r²SCAN's gap, at long wavelengths; in size", "electronic permittivity: r²SCAN with independent particles and r²SCAN's gap", "refractive index: r²SCAN with independent particles and r²SCAN's gap, at 589 nm", "refractive index: r²SCAN with independent particles and r²SCAN's gap, at long wavelengths"], "in_general": "Direct transitions are summed as independent particles, usually on r²SCAN's bands, and all are moved by one shift, to the chosen method's least direct gap. Excitons, local fields, phonons and spin–orbit coupling are left out. Abbe numbers are typically a quarter too high, and absorption near the edge is often only half the measured. The DFT code gives the shifted dielectric function and the gap's transitions, from few k-points, since it interpolates by k·p theory. Our own scripts work out the absorption, indices, Kane energy and a film's limiting efficiency under NREL's ASTM G173 spectrum."}, "structure": {"cell": {"a": 5.481}, "sites": [["Li", "4a", 0, 0, 0], ["Br", "4b", 0.5, 0.5, 0.5]], "relaxed_in": "r²SCAN", "starting_structure": "a measured one from the Crystallography Open Database"}, "values": {"photon_energy_at_which_absorption_reaches_1_per_μm_in_eV": 5.89, "height_of_the_onset_of_absorption_above_the_band_gap_in_eV": 0.02, "Kane_energy_of_the_transition_across_the_least_direct_gap_in_eV": 12.73, "spread_of_the_onset_of_absorption_between_polarisations_in_eV": 0, "absorption_coefficient_at_589_nm_in_per_μm": 0, "limiting_solar_efficiency_of_a_film_500_nm_thick_in_%": 0, "refractive_index_at_589_nm": 1.88, "refractive_index_at_589_nm_if_that_lies_below_the_direct_gap": 1.88, "long-wave_refractive_index_by_independent_particles": 1.84, "electronic_permittivity_by_independent_particles": 3.4, "birefringence_at_589_nm": 0, "birefringence_at_589_nm_if_that_lies_below_the_direct_gap": 0, "long-wave_birefringence_by_independent_particles": 0, "Abbe_number": 34.6}, "notes_on_the_results": {"notes": ["Optical spectrum by independent particles, in the DFT code with r²SCAN, without excitons, local fields, phonons or spin–orbit coupling. The least direct gap is the same as in r²SCAN, 5.87 eV. That is also its band gap.", "The transition across r²SCAN's least direct gap, at Γ, is allowed: its Kane energy 2|p|²/m is 12.73 eV, as a mean over polarisations. That is summed over the 3 transitions within about 0.03 eV of the lowest.", "Averaged over polarisations, absorption reaches 1 per μm (10⁴ cm⁻¹) at 5.89 eV, which is 0.02 eV above the band gap of 5.87 eV, and 10 per μm at 6.60 eV. At 589 nm (2.10 eV) there is none.", "Up to 13 eV, the mean ε₂ has peaks of 9.8 at 8.4 eV and 8.1 at 9.4 eV.", "With the ions held, the mean permittivity is 3.40 in the static limit, for a long-wave index of 1.84. At 589 nm the refractive index is 1.88. The index rises by 0.0254 from 656 to 486 nm, for an Abbe number of 34.6.", "So wide a gap takes little sunlight: a film 500 nm thick would have a limiting efficiency of 0.0%."]}, "run_times": {"this_calculation": ["r²SCAN single point with independent-particle optics, 2 runs (2 atoms, 7×7×7 k-mesh): 1 s (1 k-point for the optics, 6 empty bands) and 3 s (10 empty bands) on 4 vCPUs (Intel Xeon)."]}}